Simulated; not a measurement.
{"formula": "Bi3AsSe3", "space_group": "P2_1/m", "property": "Seebeck coefficient against doping and temperature", "of": {"carriers": "holes"}, "method": {"name": "Boltzmann equation at a constant relaxation time, on HSE06's bands with spin–orbit coupling, as our own script fitted them to its levels and r²SCAN's", "program": "The DFT code and BoltzTraP2 26.3.1", "known_error": "In our tests on five undoped semimetals at 300 K, it had the wrong sign in two, and missed the measured coefficients by 8 to 79 μV/K, while it gave another, Fe₂VAl, a false gap of about 1 eV. In later tests with the DFT code on ScAs and WSi₂, whose bands overlap by over 1 eV, it had the right signs, and missed their small coefficients by up to 7 μV/K. In our tests on 16 doped crystals with gaps under 1 eV in r²SCAN, it missed 66 measured coefficients by 20 μV/K in the median, and nine in ten by under 70. Our checks add no k-points between the lines that a note describes, so a value can occasionally be off by several times what they show, above all where many bands cross near an edge, as in a supercell."}, "notes": ["The undoped values hang on the gap, and the coefficient above all on the assumption that electrons and holes have the same relaxation time.", "Each mass is that of one parabolic band with as many holes and the same conductivity or Seebeck coefficient. Those are of the holes alone, and count the undoped crystal's own among them.", "While one sign of carrier conducts, the coefficient depends on how the relaxation time changes with energy, and not on its length. The second set of values has scattering in proportion to the density of states, which in doped crystals missed measurements by more, nearly always falling short, and sometimes had the wrong sign.", "Doping only moves the Fermi level in the static crystal's bands, which is crude at 10²¹ per cm³. Phonon drag and polarons are left out, and whether the crystal can be so doped or so heated isn't calculated.", "The remaining notes are on the crystal's structure and ground state.", "Without spin–orbit coupling, the gap in r²SCAN+rVV10 of a compound of Pb, Bi or Po can be far wider than the real one, as it is in PbTe and Bi₂Te₃.", "With spin–orbit coupling a gap in r²SCAN+rVV10 is usually too narrow, so it needn't be nearer the real one than the gap without."], "caution": "Some of these results are doubtful; see the notes after them.", "structure": {"cell": {"a": 8.431, "b": 4.177, "c": 11.841, "beta": 93.71}, "sites": [["Bi", "2e", 0.1283, 0.25, 0.3645], ["Bi", "2e", 0.1584, 0.25, 0.881], ["Bi", "2e", 0.6295, 0.25, 0.3508], ["As", "2e", 0.1361, 0.25, 0.6317], ["Se", "2e", 0.0947, 0.25, 0.1315], ["Se", "2e", 0.6019, 0.25, 0.1188], ["Se", "2e", 0.6404, 0.25, 0.6198]], "relaxed_in": "r²SCAN+rVV10", "starting_structure": "a calculated one from the Alexandria database"}, "values": {"net_doping_per_cm3": [1e+18, 1e+19, 1e+20, 1e+21], "seebeck_coefficient_microvolt_per_K": {"300 K": [112, 157, 76, 43], "600 K": [-14, 88, 151, 81], "900 K": [-41, -12, 150, 115]}, "seebeck_coefficient_with_scattering_by_density_of_states_microvolt_per_K": {"300 K": [null, null, -19, -17], "600 K": [-8, 11, 5, -30], "900 K": [-22, -18, 1, -29]}, "seebeck_coefficient_by_axis_microvolt_per_K": {"best conducting": {"300 K": [133, 157, 50, 49], "600 K": [9, 93, 111, 92], "900 K": [-32, -9, 113, 127]}, "second": {"300 K": [34, 140, 118, 25], "600 K": [-133, -22, 266, 55], "900 K": [-142, -120, 268, 88]}, "third": {"300 K": [null, 236, 171, 62], "600 K": [142, 275, 168, 108], "900 K": [128, 165, 110, 142]}}, "conductivity_over_relaxation_time_1e18_per_ohm_m_s": {"300 K": [0.58, 2.5, 13, 55], "600 K": [2.8, 3.0, 11, 50], "900 K": [6.9, 6.8, 9.6, 45]}, "conductivity_over_relaxation_time_by_axis_1e18_per_ohm_m_s": {"best conducting": {"300 K": [1.3, 5.9, 29, 78], "600 K": [5.6, 6.3, 21, 65], "900 K": [12, 12, 16, 55]}, "second": {"300 K": [0.34, 1.2, 6.2, 57], "600 K": [2.1, 1.9, 6.5, 56], "900 K": [5.9, 5.6, 6.9, 53]}, "third": {"300 K": [0.071, 0.26, 5.1, 30], "600 K": [0.73, 0.92, 5.1, 30], "900 K": [2.9, 3.1, 5.6, 28]}}, "undoped_seebeck_coefficient_microvolt_per_K": {"300 K": -22, "600 K": -27, "900 K": -44}, "undoped_seebeck_coefficient_with_scattering_by_density_of_states_microvolt_per_K": {"300 K": -11, "600 K": -11, "900 K": -22}, "undoped_seebeck_coefficient_by_axis_microvolt_per_K": {"best conducting": {"300 K": 7, "600 K": -3, "900 K": -34}, "second": {"300 K": -110, "600 K": -143, "900 K": -144}, "third": {"300 K": null, "600 K": 122, "900 K": 123}}, "undoped_conductivity_over_relaxation_time_1e18_per_ohm_m_s": {"300 K": 0.52, "600 K": 2.8, "900 K": 7.0}, "undoped_conductivity_over_relaxation_time_by_axis_1e18_per_ohm_m_s": {"best conducting": {"300 K": 1.1, "600 K": 5.6, "900 K": 12}, "second": {"300 K": 0.35, "600 K": 2.1, "900 K": 6.0}, "third": {"300 K": 0.069, "600 K": 0.73, "900 K": 2.9}}, "undoped_carriers_of_each_sign_per_cm3": {"300 K": 7.8e+17, "600 K": 8.2e+18, "900 K": 3.1e+19}, "fermi_level_below_the_valence_band_top_eV": {"300 K": [0.0, 0.06, 0.18, 0.36], "600 K": [-0.02, 0.01, 0.13, 0.33], "900 K": [-0.03, -0.02, 0.07, 0.3]}, "conductivity_mass_in_electron_masses": {"300 K": [0.092, 0.12, 0.21, 0.51], "600 K": [0.18, 0.19, 0.27, 0.56], "900 K": [0.32, 0.32, 0.36, 0.62]}, "seebeck_mass_in_electron_masses": {"300 K": [0.24, 0.31, 0.57, 1.4], "600 K": [0.48, 0.5, 0.7, 1.4], "900 K": [0.79, 0.8, 0.91, 1.4]}, "highest_power_factor_over_relaxation_time_1e10_W_per_m_K2_s": {"300 K": null, "600 K": 34, "900 K": 60}, "doping_at_that_power_factor_per_cm3": {"300 K": null, "600 K": 7e+20, "900 K": 9e+20}, "seebeck_coefficient_at_that_power_factor_microvolt_per_K": {"300 K": null, "600 K": 94, "900 K": 118}, "with_a_coefficient_of_at_least_100_microvolt_per_K": {"highest_power_factor_over_relaxation_time_1e10_W_per_m_K2_s": {"300 K": 6.7, "600 K": 34}, "doping_at_that_power_factor_per_cm3": {"300 K": 2e+19, "600 K": 5e+20}, "seebeck_coefficient_at_that_power_factor_microvolt_per_K": {"300 K": 117, "600 K": 101}}, "gap_of_these_bands_eV": 0.04}, "ground_state": {"method": "r²SCAN+rVV10", "program": "dft", "energy_above_hull_meV_per_atom": 59, "magnetic_order": "none"}, "notes_on_the_results": {"notes": ["The bands are r²SCAN's, corrected by a fit to HSE06's own levels at 48 k-points. Near the edges the fit misses a point that is left out of it by about 12 meV, on average.", "The bands have a gap of 0.04 eV, against a gap of 0.03 eV in r²SCAN with spin–orbit coupling. A narrow gap or an overlap can change much with the method, and these results with it. HSE06 was made self-consistent on a thin k-mesh, which can widen a narrow gap by about 0.05 eV.", "Within 0.3 eV of their top, the valence bands have maxima at a point near k = (0.08, 0, −0.11) (2 valleys), at a point near k = (0.5, 0.14, −0.17) (4 valleys, 0.17 eV lower) and at a point near k = (0, 0.44, 0) (2 valleys, 0.27 eV lower). Here k is in the reciprocal axes of the conventional cell. Valleys with a barrier of under 15 meV between them count as one. Where two bands cross, the interpolation can make the crossing look like a valley.", "The sums count the calculated bands' states within 1.2 eV of the band edges, with BoltzTraP2's limit on the Fermi function's argument (fd._FD_XMAX) set to 60. For the second set, our script finds the mean squared velocity at each energy in bins of 0.005 meV, on up to eight randomly shifted k-meshes.", "BoltzTraP2 interpolated the bands from 2,338 k-points that symmetry leaves distinct, and misses further points near the edges by about 2 meV. The crystal's lattice planes lie up to 11.8 Å apart, so each k-point near a band edge was put on a line of 16 across the zone, at right angles to those planes. As a check, the sums were repeated with lines of half as many, and with a Fourier series that is smoother from one line to the next, and on a coarser mesh of the interpolated bands, each time with other random shifts. That changes the given tables of Seebeck coefficients and conductivities by 5% or less, with a coefficient's size taken as at least 86 μV/K and at most 500. Any that it changes by over 5%, or doesn't give, is null, as is an axis's coefficient wherever its conductivity is. So is any mass or power factor that rests on one, or itself changes by over 10%, or whose best doping isn't settled.", "The undoped crystal's own electrons and holes change the coefficient by 10 μV/K or more up to 10¹⁸ per cm³ at 300 K, up to 10¹⁹ at 600 K and up to 10²⁰ at 900 K, and the second set's often at heavier doping and lower temperature too. Those values, of which some even have their sign reversed, hang on the gap, and on giving electrons and holes the same relaxation time.", "The values without an axis are for grains of all orientations side by side. In so low a symmetry the axes are the conductivity's principal ones, which are found anew at each doping and temperature. It can conduct under 5% as well along the third as it does at best, so the coefficient there is of little use, and a few carriers of the other sign can set it.", "The highest power factor is sought among the dopings of 10¹⁷ to 10²¹ per cm³ that give the coefficient the carriers' own sign, and leave the Fermi level within 0.5 eV of the gap. At 600 K its coefficient is under 100 μV/K in size, so the carriers' own conduction of heat would leave a poor thermoelectric."]}, "run_times": {"this_property": ["r²SCAN single point (14 atoms, 24 k-points): 13 s on 4 vCPUs (AMD EPYC).", "r²SCAN single point (14 atoms, 100 k-points): 9 s on 16 vCPUs (AMD EPYC).", "r²SCAN single point with band energies, 4 runs (14 atoms, 60 k-points): from 9 s (bands at 22 k-points) to 17 s (bands at 120 k-points) on 16 vCPUs (AMD EPYC), summing to 54 s.", "r²SCAN single point with band energies (14 atoms, 60 k-points, bands at 11 k-points): 20 s on 4 vCPUs (AMD EPYC).", "r²SCAN+SOC single point with band energies, 16 runs (14 atoms, 48 k-points): from 14 s (bands at 6 k-points) to 2.6 min (bands at 33 k-points) on 16 vCPUs, summing to 17 min.", "Gaussian-process model of a hybrid's correction to the bands, 4 runs: 3 to 5 s each on 4 vCPUs (AMD EPYC), summing to 15 s.", "HSE06+SOC single point with band energies, 4 runs (14 atoms, 8 k-points, light settings): from 3.3 min to 4.1 min (both of those: bands at 9 k-points) on 32 vCPUs (Intel Xeon), summing to 14 min.", "r²SCAN+SOC single point with band energies, 24 runs (14 atoms, 48 k-points): from 85 s to 6.8 min (both of those: bands at 71 k-points) on 16 vCPUs (Intel Xeon), summing to 78 min.", "BoltzTraP2, band interpolation and Boltzmann transport, 4 runs (14 atoms, 11 bands): from 54 s to 1.9 min (both of those: 2,338 irreducible k-points) on 4 vCPUs, summing to 5.3 min.", "BoltzTraP2, band interpolation and search for valleys (14 atoms, 11 bands, 641 irreducible k-points): 19 s on 4 vCPUs (AMD EPYC).", "Together these used 34 vCPU-hours."]}}